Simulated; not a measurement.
{"title": "A matched pair for the selective deposition of SiO₂: SiH(NMe₂)₃, with SiMe₃(NMe₂) as the inhibitor, on Cu(111) and on SiOCH", "precursor": "SiH(NMe₂)₃ [tris(dimethylamino)silane]", "inhibitor": "SiMe₃(NMe₂) [(dimethylamino)trimethylsilane]", "co-reactant": "H₂O [water]", "series": ["Selective deposition: each precursor, after SiMe₃(NMe₂) [(dimethylamino)trimethylsilane], on two surfaces. The first is bare Cu(111), and the second is methylated amorphous SiO₂ (a model of SiOCH), with 2.8 Si–CH₃ and 1.4 OH per nm²"], "method": "Plane-wave PAW DFT, on periodic slabs. Learned potentials quenched any glass and proposed the poses and paths, and r²SCAN+rVV10 refined the lowest, so it gives the structures, bond lengths and charges. The other functionals' energies are single points on those structures, with hybrids only where the slab has a gap. A lower pose or path may exist, and only a few sorts of first reaction were searched. On a layer those were up to three sorts at what is left of the surface, and one attack on the inhibitor.", "known_errors": "Such calculations failed our test of whether they predict a measured selectivity. A kinetic rule, which we fixed beforehand, turned their energies into a call of growth on one surface, on the other, or with no selectivity. It was right for 22 of 50 published cases (44%), where always saying “no selectivity” is right for 25. Of the 25 selective cases it got 6 and had 3 backwards, and it called 9 of the other 25 selective. Where all the functionals agreed it was right for 19 of 38. On 24 further cases it got 11, as does that same guess. This tests the slabs, the energies and that rule together, and says nothing of any one energy's accuracy. The simpler comparisons of rates that are given here weren't tested themselves, and neither they nor the methods' agreement should be read as a forecast of whether or where a film grows. Each surface is one small, ideal patch, which is taken to stay as it is. A rate is that of the most reactive site that was found, however scarce, so a face with few such sites can seem as reactive as one with many. Steps, grain boundaries, dirt, later reactions, the precursor's decomposition in the gas and the growth of nuclei are left out, so a ratio of first steps' rates isn't a film's selectivity. This method's transition states missed our check against measurements: r²SCAN+rVV10 put 18 of 19, mostly of small molecules on silicon and metals, lower against the gas than experiments do, and was off by 0.38 eV on average (76% of their mean size, or 3.7 decades in a rate at 250 °C), and rev-vdW-DF2 by 0.30 eV (59%). A second check judged r²SCAN+rVV10's mean errors by pass marks that we fixed beforehand. Its measurements are mostly of small molecules, and its desorptions mostly of weakly bound ones, near 200 K. The 55 free-energy barriers to desorption from metals were 22% off, mostly too high, which passes, but is no better than guessing one value for all (rev-vdW-DF2 was 30% off, mostly too low, and misses). Without Au and Ag r²SCAN+rVV10's error is 32%, which would miss. The 31 on bare oxides and graphite were 18% off, which passes (rev-vdW-DF2 was 29% off, and misses). The 20 prefactors of desorption were 1.5 decades off, mostly too high, which only just passes, but is no better than guessing one value for all. The 16 free-energy barriers to a first reaction on metals were 26% off, mostly too low, which misses (rev-vdW-DF2 was 26% off, mostly too low, and misses). The 14 free-energy barriers to a layer's decomposition on metals were 51% off, mostly too high, which misses, and is no better than guessing one value for all (rev-vdW-DF2 was 50% off, and misses). The worst was four times too high, in a perfect layer that left its fragments no free site, and 3 more layers gave no value. The 10 chances that a precursor reacts at a collision were 4.2 decades off, too high in 8, which misses, and is no better than guessing one value for all (rev-vdW-DF2 was 4.0 decades off, too high in 8, and misses). About half of those references are our estimates from the dose that saturates a face, whereas the calculation is for its best site. The 12 chances that H₂ or CH₄ reacts at a collision with a metal were 1.6 decades off, too high in 12, which passes (rev-vdW-DF2 was 1.0 decades off, too high in 10, and passes). The 43 full layers' densities were 27% off, which misses. On metals the outcome was right for 42 of 43 molecules that react on heating, and 18 of 27 that leave whole, which misses. Another 5 of its slowest cases hadn't ended. No rate was checked for a precursor of Mo, Ru or Hf, on a native oxide, or for any precursor on a layer. The SiOCH slab may not be in its lowest form. ", "definitions": "Energies are electronic ones, in eV, with no zero-point term. A binding energy, a top and a reaction energy count from the surface and the molecule apart, and are negative where they lie lower. A reaction's top is its highest saddle, or what stands in for one, and its products may lie higher still. Its barrier is that top above the whole molecule's bound state, as it's given. No barrier was searched between that state and the gas or a path's start, so the desorption barrier is taken as the binding's size. A reaction's values are those of the site where its path was followed, and its product may lie lower at another. A table of the fastest reaction's rates takes each method's own fastest at each temperature. But on a layer each reaction's way in from the gas was followed too, and gives the top where it's the harder step. A layer's loss counts from the intact layer, with any co-reactant apart. It's that of one of the better-held molecules, so a weaker one may go sooner, and the last ones later. A method that has no value for it is given r²SCAN+rVV10's in the fates. Those and the uptakes are a freshly dosed layer's, before any co-reactant. A star marks what is bound to the surface, and ·H a molecule or ligand that has taken up a hydrogen.", "rates": {"about": "Rates are by transition-state theory, from each named method's energies on r²SCAN+rVV10's structures, with a value for each temperature. The spread is the range of the methods' logarithms. rev-vdW-DF2 and optB88-vdW are close kin, so their agreement shows little. Gases are ideal, with their translation, rigid rotation, symmetry number and spin. Calculated vibrations are r²SCAN+rVV10's harmonic ones, of the whole molecule and of the surface's light atoms that it engages. A small imaginary one counts as real, and any under 50 cm⁻¹ is raised to that. Estimated vibrations come from a rule of ours, which turns a gas's rigid motions into soft vibrations and is fitted to calculated ones, so their prefactors are only typical ones. On 919 calculated states, most of them outside that fit, it misses the free energy's thermal part by 12% on average (about 13-fold in a rate at 280 °C), and by far more with bulky ligands, so it's shifted to match a like calculated state where there is one. For a bulky precursor that is bonded or reacting on an insulator's layer, that shift instead comes from fits of ours to how tightly its structure is held, made on about 4,000 calculated states. With each face left out in turn, they miss those states' thermal part by 5% on average (about threefold in a rate at 250 °C). They're less sure in the most crowded states, and at a top that is no saddle. Every site is taken to cover 0.2 nm², to match the calculated one, to ignore its neighbours and to trap each molecule that strikes it while it's empty. Desorption follows from that by detailed balance. “At once” marks a constant over kT/h, about 10¹³ s⁻¹, where this theory fails and no spread is given. A reaction's rate is how fast an unreacted site is converted for good, if that were its only reaction. A product can fall back until its by-product leaves, or until a further step uses it up, which is assumed to take a second. Only the time that a site spends unreacted is counted, so a rate can exceed that step's. A layer's group that leaves as a molecule counts as lost only once it's in the gas. An H atom that splits off an arriving molecule on a metal is assumed not to return. The rate includes the wait for a molecule, so it can't exceed the collisions, and methods that all reach that limit may still differ on the barrier. Tunnelling, other conformers and a weakly bound molecule's free gliding are left out, so the spread isn't the whole error. These are single steps on an ideal face, and not rates of growth.", "celsius": [150, 250, 350], "pressures_Pa": {"precursor": 10, "inhibitor": 100, "co-reactant": 100}}, "surfaces": {"Cu(111)": {"is": "bare Cu(111)", "work_function_eV": {"r²SCAN+rVV10": 4.93}}, "SiOCH": {"is": "methylated amorphous SiO₂ (a model of SiOCH), with 2.8 Si–CH₃ and 1.4 OH per nm²", "note": "This is one patch of 1.5 nm² of one glass, whose sites differ from each other and from other patches'. It has strained small rings, and hollows about 5 Å deep. Its methyls are all on top, where a real low-k film also has them inside, and often pores.", "slab's_band_edges_from_the_vacuum_eV": {"r²SCAN+rVV10": {"highest_filled": -7.73, "lowest_empty": -1.43}, "HSE06-D3(BJ)": {"highest_filled": -8.57, "lowest_empty": -1.24}}}}, "precursor_on_the_clean_surfaces": {"Cu(111)": {"cell": "0.88 nm², 64 atoms before the gas, 4×4 k-points and 510 eV", "whole_molecule": {"held_by": "1 bond between its N and the face's Cu", "shortest_distances_Å": {"its N to the face's Cu": 2.28}, "its_most_stretched_bond": "Si–N, by 3%", "bader_charge_of_the_bound_molecule_e": 0.02, "binding_energy_eV": {"r²SCAN+rVV10": -1.15, "rev-vdW-DF2": -0.75, "optB88-vdW": -0.91, "spread": "0.40 eV (35%)"}, "vibrations": "calculated", "desorption": {"log10_prefactor_per_second_at_250_C": 19.0, "log10_rate_constant_per_second": {"r²SCAN+rVV10": [6.1, 8.6, 10.3], "rev-vdW-DF2": [10.9, 12.5, "at once"], "optB88-vdW": [9.1, 11.0, 12.3], "spread": [4.8, 3.9, null]}}}, "fastest_reaction_by_r²SCAN+rVV10_at_250_C": {"equation": "SiH(NMe₂)₃ → Si(NMe₂)₃* + H*", "doubts": ["Some of these results are doubtful; see the notes after them."], "sort": "scission of its Si–H bond", "lengths_at_its_top_Å": {"Si–H, parting": 1.71}, "bader_charge_of_the_gas's_atoms_at_its_end_e": -0.32, "reaction_energy_eV": {"r²SCAN+rVV10": -1.59, "rev-vdW-DF2": -1.0, "optB88-vdW": -1.04, "spread": "0.59 eV (37%)"}, "vibrations": "calculated", "log10_prefactor_per_second_at_250_C": 12.8, "notes_on_the_results": {"doubts": ["By r²SCAN+rVV10 at 250 °C its H could return within a second, so its rate holds only if that H is carried off.", "Its reaction energy is that of a lower form of the product, to which no way was calculated."]}}, "other_reactions": [{"equation": "SiH(NMe₂)₃ → SiH(NMe₂)₂* + NMe₂*", "r²SCAN+rVV10": {"reaction_energy_eV": -0.99}, "notes_on_the_results": {"doubts": ["At 250 °C its product mostly falls back."]}}]}, "SiOCH": {"cell": "1.45 nm², 109 atoms before the gas, 1×1 k-points and 540 eV", "whole_molecule": {"held_by": "1 hydrogen bond between its N and the face's H", "shortest_distances_Å": {"its N to the face's H": 1.65}, "bader_charge_of_the_bound_molecule_e": 0.09, "binding_energy_eV": {"r²SCAN+rVV10": -0.88, "rev-vdW-DF2": -0.82, "optB88-vdW": -1.06, "HSE06-D3(BJ)": -0.92, "ωB97M-V": -0.87, "spread": "0.24 eV (27%)"}, "vibrations": "calculated", "desorption": {"log10_prefactor_per_second_at_250_C": 18.5, "log10_rate_constant_per_second": {"r²SCAN+rVV10": [9.2, 11.0, 12.2], "rev-vdW-DF2": [10.0, 11.6, 12.7], "optB88-vdW": [7.1, 9.3, 10.7], "HSE06-D3(BJ)": [8.7, 10.6, 11.9], "ωB97M-V": [9.3, 11.1, 12.3], "spread": [2.9, 2.3, 2.0]}}}, "fastest_reaction_by_r²SCAN+rVV10_at_250_C": {"equation": "O–H* + SiH(NMe₂)₃ → O–SiH(NMe₂)₂* + HNMe₂", "sort": "exchange of its NMe₂ with the face's O–H", "lengths_at_its_top_Å": {"O–H, parting": 1.61, "H–N, forming": 1.06, "Si–O, forming": 2.48}, "reaction_energy_with_the_by_product_in_the_gas_eV": {"r²SCAN+rVV10": -1.03, "rev-vdW-DF2": -0.94, "optB88-vdW": -1.12, "HSE06-D3(BJ)": -1.12, "ωB97M-V": -1.06, "spread": "0.18 eV (17%)"}, "desorption_barrier_of_the_by_product_eV": {"r²SCAN+rVV10": 0.35, "rev-vdW-DF2": 0.33, "optB88-vdW": 0.49, "HSE06-D3(BJ)": 0.37, "ωB97M-V": 0.39, "spread": "0.16 eV (46%)"}, "vibrations": "calculated", "log10_prefactor_per_second_at_250_C": 11.3}, "other_reactions": [{"equation": "O–H* + SiH(NMe₂)₃ → O–Si(NMe₂)₃* + H₂", "r²SCAN+rVV10": {"reaction_energy_with_the_by_product_in_the_gas_eV": -1.75}}]}}, "inhibitor_on_the_clean_surfaces": {"Cu(111)": {"cell": "0.88 nm², 64 atoms before the gas, 4×4 k-points and 510 eV", "whole_molecule": {"held_by": "no bond or hydrogen bond, going by distances", "shortest_distances_Å": {"its N to the face's Cu": 2.36}, "its_most_stretched_bond": "Si–N, by 4%", "bader_charge_of_the_bound_molecule_e": 0.0, "binding_energy_eV": {"r²SCAN+rVV10": -0.93, "rev-vdW-DF2": -0.66, "optB88-vdW": -0.81, "spread": "0.27 eV (29%)"}, "vibrations": "calculated", "desorption": {"log10_prefactor_per_second_at_250_C": 18.0, "log10_rate_constant_per_second": {"r²SCAN+rVV10": [7.8, 9.7, 11.0], "rev-vdW-DF2": [11.0, 12.4, "at once"], "optB88-vdW": [9.2, 10.9, 12.0], "spread": [3.2, 2.7, null]}}}, "fastest_reaction_by_r²SCAN+rVV10_at_250_C": {"equation": "SiMe₃(NMe₂) → C₅H₁₄NSi* + H*, by C–H scission", "doubts": ["Some of these results are doubtful; see the notes after them."], "sort": "scission of one of its C–H bonds", "lengths_at_its_top_Å": {"C–H, parting": 2.1}, "bader_charge_of_the_gas's_atoms_at_its_end_e": -0.26, "reaction_energy_eV": {"r²SCAN+rVV10": -0.37, "rev-vdW-DF2": -0.09, "optB88-vdW": -0.17, "spread": "0.28 eV (76%)"}, "vibrations": "calculated", "log10_prefactor_per_second_at_250_C": 13.2, "notes_on_the_results": {"doubts": ["By r²SCAN+rVV10 at 250 °C its H could return within a second, so its rate holds only if that H is carried off."]}}, "other_reactions": [{"equation": "SiMe₃(NMe₂) → SiMe₃* + NMe₂*", "r²SCAN+rVV10": {"reaction_energy_eV": -0.45}}]}, "SiOCH": {"cell": "1.45 nm², 109 atoms before the gas, 1×1 k-points and 540 eV", "whole_molecule": {"held_by": "1 hydrogen bond between its N and the face's H", "shortest_distances_Å": {"its N to the face's H": 1.68}, "bader_charge_of_the_bound_molecule_e": 0.08, "binding_energy_eV": {"r²SCAN+rVV10": -0.84, "rev-vdW-DF2": -0.79, "optB88-vdW": -0.98, "HSE06-D3(BJ)": -0.88, "ωB97M-V": -0.82, "spread": "0.19 eV (23%)"}, "vibrations": "calculated", "desorption": {"log10_prefactor_per_second_at_250_C": 18.2, "log10_rate_constant_per_second": {"r²SCAN+rVV10": [9.3, 11.0, 12.2], "rev-vdW-DF2": [9.9, 11.5, 12.6], "optB88-vdW": [7.6, 9.7, 11.0], "HSE06-D3(BJ)": [8.8, 10.6, 11.8], "ωB97M-V": [9.5, 11.2, 12.3], "spread": [2.3, 1.8, 1.6]}}}, "fastest_reaction_by_r²SCAN+rVV10_at_250_C": {"equation": "O–H* + SiMe₃(NMe₂) → O–SiMe₃* + HNMe₂", "sort": "exchange of its NMe₂ with the face's O–H", "lengths_at_its_top_Å": {"O–H, parting": 1.65, "H–N, forming": 1.05, "Si–O, forming": 2.31}, "reaction_energy_with_the_by_product_in_the_gas_eV": {"r²SCAN+rVV10": -1.0, "rev-vdW-DF2": -0.93, "optB88-vdW": -1.06, "HSE06-D3(BJ)": -1.07, "ωB97M-V": -1.02, "spread": "0.14 eV (14%)"}, "desorption_barrier_of_the_by_product_eV": {"r²SCAN+rVV10": 0.41, "rev-vdW-DF2": 0.4, "optB88-vdW": 0.57, "HSE06-D3(BJ)": 0.46, "ωB97M-V": 0.45, "spread": "0.17 eV (41%)"}, "vibrations": "calculated", "log10_prefactor_per_second_at_250_C": 11.9}}}, "inhibitor_layers": {"Cu(111)": {"form": "a layer of SiC₅H₁₄N from SiMe₃(NMe₂), held by C–Cu bonds (SiMe₃(NMe₂) → SiC₅H₁₄N* + ½ H₂)", "height_Å": 6.2, "bonds_to_the_face": {"C–Cu": {"for_each_molecule": 1.5, "mean_Å": 2.17}, "N–Cu": {"for_each_molecule": 0.2, "mean_Å": 2.19}}, "share_of_the_face_hidden_from_above": 0.98, "widest_opening_from_above_Å": 0.5, "widest_opening_with_one_missing_Å": 5.2, "energy_of_adding_the_first_eV": {"r²SCAN+rVV10": -0.1, "rev-vdW-DF2": 0.21, "optB88-vdW": 0.15, "spread": "0.31 eV (310%)"}, "notes_on_the_results": {"doubts": ["By r²SCAN+rVV10 this form wouldn't be taken up in 100 s at 100 Pa and then stay for a second, between 100 and 300 °C, so the layer may not form.", "At 200 °C, with the inhibitor at 100 Pa and what it gives off at 0.1 Pa, this layer's free energy is about 2.2 eV a cell above that of the clean face, by r²SCAN+rVV10 and a lone molecule's thermal terms. So it would fill only with more of the inhibitor, or less of that gas."]}}, "SiOCH": {"form": "a layer of SiC₃H₉ from SiMe₃(NMe₂), held by Si–O bonds, in place of some of the face's H (SiMe₃(NMe₂) + H* → SiC₃H₉* + C₂H₇N)", "doubts": ["Some of these results are doubtful; see the notes after them."], "molecules_in_the_cell": 1, "molecules_per_nm2": 0.7, "height_Å": 3.1, "bonds_to_the_face": {"Si–O": {"for_each_molecule": 1.0, "mean_Å": 1.65}}, "share_of_the_face_hidden_from_above": 0.2, "widest_opening_from_above_Å": 10.4, "face's_protons_left_in_the_cell": {"O–H": 1}, "energy_of_adding_the_first_eV": {"r²SCAN+rVV10": -1.0, "rev-vdW-DF2": -0.94, "optB88-vdW": -1.09, "HSE06-D3(BJ)": -1.1, "ωB97M-V": -1.03, "spread": "0.16 eV (16%)"}, "loss_by_H₂O": {"equation": "C₃H₉Si* + H₂O → C₃H₁₀OSi + H*", "reaction_energy_with_the_by_product_in_the_gas_eV": {"r²SCAN+rVV10": 0.47, "rev-vdW-DF2": 0.47, "optB88-vdW": 0.61, "HSE06-D3(BJ)": 0.63, "ωB97M-V": 0.54, "spread": "0.16 eV (34%)"}, "vibrations": "calculated", "log10_rate_per_molecule_per_second": {"r²SCAN+rVV10": [-12.8, -10.2, -8.4], "rev-vdW-DF2": [-12.5, -9.9, -8.2], "optB88-vdW": [-12.2, -9.7, -8.0], "HSE06-D3(BJ)": [-14.2, -11.3, -9.4], "ωB97M-V": [-13.4, -10.7, -8.9], "spread": [2.0, 1.6, 1.4]}}, "notes_on_the_results": {"doubts": ["The layer that we call full hides 20% of the face, not counting the face's own groups, and has an opening 10.4 Å wide. One more molecule can be added, and only our criterion on its energy stops the layer there."]}}}, "precursor_on_a_full_layer": {"Cu(111)": "It wasn't calculated, since this layer isn't shown to stay at any of these temperatures, by any of the methods.", "SiOCH": {"cell": "1.45 nm², with 121 atoms in the slab and its layer, 1×1 k-points and a cutoff of 540 eV", "not_searched": ["The clean face's reaction O–H* + SiH(NMe₂)₃ → O–Si(NMe₂)₃* + H₂ wasn't searched here."], "whole_molecule": {"held_by": "no bond or hydrogen bond, going by distances", "shortest_distances_Å": {"its N to an inhibitor's H": 2.49}, "height_of_its_Si_above_the_undisturbed_layer's_highest_heavy_atom_Å": -0.4, "bader_charge_of_the_bound_molecule_e": 0.03, "binding_energy_eV": {"r²SCAN+rVV10": -0.74, "rev-vdW-DF2": -0.7, "optB88-vdW": -1.03, "HSE06-D3(BJ)": -0.84, "ωB97M-V": -0.84, "spread": "0.33 eV (45%)"}, "vibrations": "estimated", "desorption": {"log10_prefactor_per_second_at_250_C": 18.3, "log10_rate_constant_per_second": {"r²SCAN+rVV10": [10.9, 12.3, "at once"], "rev-vdW-DF2": [11.3, 12.7, "at once"], "optB88-vdW": [7.4, 9.5, 10.9], "HSE06-D3(BJ)": [9.6, 11.3, 12.4], "ωB97M-V": [9.7, 11.3, 12.5], "spread": [3.9, 3.2, null]}}}}}, "precursor_on_a_layer_with_one_molecule_missing": {"Cu(111)": "It wasn't calculated, since this layer isn't shown to stay at any of these temperatures, by any of the methods.", "SiOCH": "The cell holds one molecule, so this is the clean surface."}, "comparison": {"about": "These are calculated steps on ideal slabs, and no forecast of whether or where a film grows, even where the methods agree. A rule that we built on such steps called 22 of 50 published cases of selective deposition rightly (44%), where always saying “no selectivity” gets 25. What follows comes from the same states as the rates above. The precursor's uptake is how often an empty site gains it for at least a second. Where the bound molecule stays that long, every collision is assumed to count, less any that a calculated saddle before that state turns back. Otherwise it's the collisions times the chance of its likeliest reaction that leaves its central atom there. It has a range where a product can fall back or carry that atom off, or where the whole molecule, if it ignored its neighbours, would fill most sites but leaves within a second, as the further step that uses that state up takes a second or no time. Where r²SCAN+rVV10 has a by-product leave within that second, its calculated exit is the further step, and gives no range. By our own criterion the inhibitor stays where a lone molecule takes the layer's form within 100 s at 100 Pa, and then can't return to the gas within a second. A form that loses an H to a metal, or an acidic one to a bare metallic nitride's N or a metal's adsorbed O (whose hop to the metal is assumed), stays instead unless it's over 0.2 eV uphill in free energy, with that H adsorbed or gone as H₂ at 0.1 Pa, and always where we lack the H's energy. The layer is then taken to be complete, unless heat removes one of its molecules, or takes one over the top of a scission on a metal (other than a β hydrogen's), within a second, which may only thin it, and the precursor then has no rate. Nor has it where a form that wouldn't last crosses such a top, or loses one of two fragments other than H, sooner than it returns to the gas. Otherwise, where no form stays the surface is taken to be clean, though a few molecules may still break there, and where only another form does, whose layer wasn't calculated, the precursor has no rate. A layer is full by our own cut-off on what a further molecule gains, and a missing molecule's site is as it was before the inhibitor came. Further bonds, cross-links and reactions of a molecule's leftover ligands are left out, and only a few sorts of loss were searched. A form that has given off a by-product is assumed not to return, though on a hydroxylated oxide it might, by taking a neighbouring OH's proton.", "the_inhibitor's_fate": {"Cu(111)": {"r²SCAN+rVV10": ["doesn't stay", "doesn't stay", "doesn't stay"], "rev-vdW-DF2": ["doesn't stay", "doesn't stay", "doesn't stay"], "optB88-vdW": ["doesn't stay", "doesn't stay", "doesn't stay"]}, "SiOCH": {"note": "These leave out its decomposition, which has no calculated rate.", "r²SCAN+rVV10": ["stays", "stays", "stays"], "rev-vdW-DF2": ["stays", "stays", "stays"], "optB88-vdW": ["stays", "stays", "stays"], "HSE06-D3(BJ)": ["stays", "stays", "stays"], "ωB97M-V": ["stays", "stays", "stays"]}}, "log10_of_the_precursor's_uptake_on_Cu(111)_over_that_on_SiOCH": {"without the inhibitor": {"r²SCAN+rVV10": [4.8, 5.2, 5.5], "rev-vdW-DF2": [4.7, 4.2, 3.7], "optB88-vdW": [1.8, 2.4, 2.2], "spread": [3.0, 2.8, 3.3]}}, "at_250_C": {"the inhibitor": "By r²SCAN+rVV10, on Cu(111) the inhibitor doesn't stay, and on SiOCH it stays. On SiOCH one more molecule would still lower the free energy, by about 0.4 eV, so a real layer may be denser, and may block better. On SiOCH the layer that we call full hides only 20% of the face, not counting any groups of the face's own. On SiOCH no rate is given for the layer's loss by heat.", "without the inhibitor": "By r²SCAN+rVV10, on Cu(111) the precursor is taken up by reacting (SiH(NMe₂)₃ → Si(NMe₂)₃* + H*), at about 10^4 s⁻¹. On Cu(111) that holds only if the H that it loses doesn't return. On SiOCH the precursor is taken up by reacting (O–H* + SiH(NMe₂)₃ → O–SiH(NMe₂)₂* + HNMe₂), at about 10^-1 s⁻¹. Its calculated uptake is at least tenfold faster on Cu(111) by all 3 methods. It's over 1 s⁻¹ on both by optB88-vdW."}}, "run_times": {"about": "Measured hours of all the calculations that this pair draws on, most of which other records share. A card is a GPU.", "programs": ["dft", "dft", "PET-MAD-S 1.6.0", "simple-dftd3 1.7"], "r²SCAN+rVV10": {"core_hours": 1124.91}, "rev-vdW-DF2": {"core_hours": 68.1}, "optB88-vdW": {"core_hours": 72.25}, "HSE06-D3(BJ)": {"core_hours": 46.7, "card_hours": 0.09}, "ωB97M-V": {"core_hours": 79.36, "card_hours": 0.17}, "searches, and other runs": {"core_hours": 354.56, "card_hours": 0.14}}}